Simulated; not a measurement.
{"material": "amorphous SiO₂/largely crystalline HfO₂ with an oxide layer of 50% Li and 50% Sn, at 3.6×10¹⁴ cations/cm²", "family": "thinner and thicker dipole layers between amorphous silica and largely crystalline hafnia", "design": {"dopant": "Sn", "codopant": "Li", "share": 50, "cations": 4}, "added_cations_1e14_per_cm2": {"Li": 1.81, "Sn": 1.81}, "method": "Learned potentials made this structure. NEP89 quenched the two films, and PET-MAD relaxed them, and then, with every mass set to 25 u, melted the middle of the stack at 5000 K, held it at 3200 K for 4.5 ps, cooled it to 1400 K in 9 ps and then to 100 K, and relaxed it. r²SCAN at 500 eV (PAW, Γ point, dipole correction) then relaxed it for up to 12 steps, towards 0.12 eV/Å. Atoms tagged 0 stayed where the potentials put them, and those tagged 2 moved as one body. The undoped stacks' and crystalline oxides' values were calculated beforehand in the DFT code, with the same PAW files. A threshold shift is the vacuum step of a blank, which is the same stack with a layer of HfO₂, less this stack's. The blank's layer has as many cations as this one. What HSE06 adds to the blank is taken from a blank with eight. No cell was tested for whether bonds still join the silica to the hafnia.", "check_against_measurements": "At this dose the method failed its check. With La, Al and Y, mean shifts from the blank were 0.165 V off, where predicting no shift gives 0.166, though the three came out in the measured order. From the stack with no layer, which wasn't the check's zero, they were 0.05 V off. The measured values were interpolated or scaled from other doses, and the other elements and quantities are unchecked at this one. No measured shift was compared for Li. No measured shift was compared for Sn.", "limits": "There is no silicon channel, gate metal or fixed charge, and the layer was put at the interface by hand. The potentials have no explicit long-range electrostatics. PET-MAD's energies favour large dipoles more than r²SCAN's do, so it probably exaggerates differences between layers. The slab's free faces can set its gap. The melt's height is fixed by an assumed volume for each oxide, which the added thickness mostly repeats.", "note": "This is one small glass. Its step scatters from glass to glass by 0.6 to 1.2 V, depending on the layer, so only the mean of many is a prediction. A state's shares are as the DFT code divides it among the atoms, and another division would give other shares.", "zero_of_the_shifts": "The blank only adds HfO₂ to HfO₂, which should shift nothing, yet its vacuum step lies 0.21 ± 0.05 V from that of the stack with no layer, for an unknown cause. So the zero of these shifts is unsure by about that much, and those from the blank were mostly more negative than the measured ones.", "threshold_shift_of_all_cells_V": {"mean": -0.306, "standard_error": 0.077, "cells": 124, "mean_from_the_stack_with_no_layer": -0.094}, "r2SCAN": {"vacuum_step_hafnia_less_silica_eV": -2.053, "slab_gap_eV": 3.308, "highest_filled_state_shares": {"Si": 0.03, "O": 0.97, "Hf": 0.0, "Li": 0.0, "Sn": 0.0}, "lowest_empty_state_shares": {"Si": 0.05, "O": 0.53, "Hf": 0.07, "Li": 0.01, "Sn": 0.34}, "threshold_shift_V": 0.08, "largest_force_left_eV_per_angstrom": 0.195, "dopants": {"Li": {"effective_coordination_number": 2.73, "oxygen_bond_angstrom": 2.021, "share_of_its_oxygens_on_Si": 0.33, "share_of_its_oxygens_on_Hf": 0.67}, "Sn": {"effective_coordination_number": 4.54, "oxygen_bond_angstrom": 2.017, "share_of_its_oxygens_on_Si": 0.6, "share_of_its_oxygens_on_Hf": 0.6}}, "Si_O_Si_bridges": 41, "oxygens_on_one_Si": 14, "O_O_bonds": 0}, "structure_from_the_learned_potentials": {"cell_angstrom": [10.5, 10.5, 28.0], "elements": "Si O O O O O Si Si Si O O Si O O O O Si O Si O O Si Si O O O Si O O Si O O Si Si O Si O Si O O Si Si Si O O O O O Si O O O O O O O O O Si O O O Si O Si O Si O O O Si O Hf Hf Hf O O O O O O O O O O O O Hf Hf Hf O O Hf Hf Hf O Hf Hf O Hf Hf O O O O O Hf O O O Hf Hf O Hf O O O Hf O Hf O O O O O O O O Hf O O O O O O Hf Hf Hf O Hf O O O O O Li Sn Li Sn O O O O", "tags": "111000101110100101011000000101000111100011001001010100101011011010010101222211222112211111121122212121211122111121112212211112222212212122211122111111111", "positions_angstrom": [[9.37, 4.849, 11.395], [8.936, 5.649, 10.104], [4.255, 0.728, 10.101], [1.648, 9.165, 5.868], [3.771, 7.743, 5.49], [7.476, 1.032, 6.131], [0.823, 2.18, 13.468], [8.667, 5.42, 8.544], [9.923, 10.347, 11.904], [1.594, 1.377, 14.614], [4.984, 3.103, 11.678], [5.131, 8.196, 6.277], [3.29, 1.15, 16.795], [7.151, 5.95, 8.424], [3.136, 3.356, 7.434], [0.113, 3.924, 10.989], [9.757, 3.975, 6.522], [8.137, 3.881, 11.818], [4.71, 3.02, 7.406], [3.572, 4.899, 13.88], [2.262, 3.98, 9.716], [0.182, 9.459, 6.484], [2.316, 7.725, 6.186], [6.136, 0.165, 8.153], [9.752, 8.157, 6.147], [8.655, 4.036, 7.71], [6.038, 0.501, 6.594], [3.942, 9.66, 14.987], [9.465, 2.635, 5.717], [1.702, 4.01, 11.233], [4.958, 1.707, 6.468], [1.26, 6.576, 5.767], [10.224, 6.617, 6.332], [4.533, 10.137, 13.538], [10.269, 3.285, 14.147], [5.175, 2.108, 10.418], [10.369, 1.187, 12.666], [5.891, 5.716, 7.436], [1.317, 1.88, 8.735], [0.708, 3.971, 7.239], [5.691, 10.458, 9.729], [3.014, 6.154, 12.909], [0.189, 0.71, 8.894], [9.818, 6.382, 7.903], [6.541, 1.15, 10.517], [0.458, 9.828, 8.06], [9.933, 0.17, 5.768], [8.348, 10.168, 12.307], [9.016, 1.282, 6.485], [1.912, 2.912, 12.437], [6.062, 6.858, 6.261], [10.265, 0.22, 10.363], [9.345, 1.273, 8.105], [4.539, 5.926, 8.327], [3.448, 7.734, 10.124], [2.402, 7.455, 7.797], [0.178, 8.994, 12.373], [9.585, 5.311, 5.594], [4.309, 10.475, 16.336], [2.326, 5.422, 11.658], [4.741, 8.423, 7.848], [3.693, 9.495, 12.299], [7.634, 9.306, 13.485], [5.104, 2.772, 8.95], [4.324, 8.351, 11.335], [5.697, 9.625, 5.771], [1.774, 3.389, 8.304], [9.731, 5.733, 12.701], [5.662, 4.224, 6.836], [4.38, 7.022, 12.394], [3.788, 7.325, 8.604], [5.626, 8.993, 10.516], [4.444, 4.558, 22.07], [7.945, 9.81, 22.088], [6.194, 1.893, 20.973], [7.944, 0.778, 20.696], [2.74, 7.145, 18.812], [5.664, 0.84, 16.219], [6.196, 8.516, 22.457], [4.446, 3.304, 20.485], [7.948, 8.559, 20.503], [9.639, 1.397, 15.961], [7.567, 9.81, 17.554], [6.192, 5.705, 22.503], [6.191, 0.459, 22.509], [6.377, 4.732, 14.058], [5.889, 1.387, 18.837], [2.958, 4.899, 15.89], [6.034, 9.646, 18.77], [5.037, 3.126, 13.699], [4.638, 6.088, 16.343], [4.444, 0.777, 20.688], [8.512, 8.145, 16.64], [1.336, 3.713, 18.505], [4.444, 9.812, 22.085], [0.944, 0.778, 20.689], [0.944, 4.559, 22.075], [6.55, 4.855, 16.199], [4.447, 8.557, 20.502], [7.615, 1.083, 16.003], [7.943, 4.557, 22.074], [1.746, 6.317, 16.406], [2.694, 0.462, 22.506], [8.095, 7.754, 13.409], [6.024, 7.508, 18.882], [3.233, 4.526, 18.0], [2.696, 7.147, 20.982], [9.691, 3.266, 22.448], [7.714, 2.999, 16.954], [7.246, 6.699, 16.486], [4.538, 2.683, 17.988], [1.148, 7.765, 17.586], [9.697, 8.518, 22.459], [4.538, 6.237, 18.303], [7.079, 2.225, 14.298], [4.551, 9.417, 17.553], [7.945, 6.033, 20.69], [9.694, 1.896, 20.977], [5.838, 4.522, 18.171], [9.696, 7.149, 20.983], [2.696, 5.706, 22.503], [1.287, 9.614, 16.987], [9.75, 7.648, 18.17], [10.051, 4.549, 18.078], [0.259, 2.054, 18.081], [2.696, 3.266, 22.441], [0.94, 3.305, 20.491], [9.696, 0.461, 22.51], [2.694, 1.895, 20.972], [7.944, 3.306, 20.488], [1.85, 6.98, 13.647], [9.694, 5.706, 22.503], [0.946, 6.03, 20.689], [2.789, 2.222, 18.925], [0.945, 8.556, 20.501], [9.744, 3.438, 16.452], [0.944, 9.812, 22.084], [6.195, 7.148, 20.982], [6.193, 3.264, 22.442], [1.2, 1.015, 16.548], [4.708, 3.467, 15.898], [1.457, 3.488, 16.368], [4.446, 6.031, 20.684], [2.694, 8.518, 22.455], [10.096, 7.803, 15.474], [7.827, 4.069, 18.787], [10.319, 7.446, 13.541], [6.437, 6.613, 13.347], [8.281, 3.755, 13.736], [8.587, 4.772, 15.417], [4.532, 1.237, 13.578], [8.012, 9.774, 15.021], [6.017, 9.458, 13.36]]}, "structure_after_r2SCAN": {"cell_angstrom": [10.5, 10.5, 28.0], "elements": "Si O O O O O Si Si Si O O Si O O O O Si O Si O O Si Si O O O Si O O Si O O Si Si O Si O Si O O Si Si Si O O O O O Si O O O O O O O O O Si O O O Si O Si O Si O O O Si O Hf Hf Hf O O O O O O O O O O O O Hf Hf Hf O O Hf Hf Hf O Hf Hf O Hf Hf O O O O O Hf O O O Hf Hf O Hf O O O Hf O Hf O O O O O O O O Hf O O O O O O Hf Hf Hf O Hf O O O O O Li Sn Li Sn O O O O", "tags": "111000101110100101011000000101000111100011001001010100101011011010010101222211222112211111121122212121211122111121112212211112222212212122211122111111111", "positions_angstrom": [[9.53, 5.033, 11.363], [8.97, 5.758, 10.08], [4.378, 0.76, 10.2], [1.648, 9.165, 5.868], [3.771, 7.743, 5.49], [7.476, 1.032, 6.131], [1.046, 2.271, 13.472], [8.667, 5.42, 8.544], [10.17, 10.345, 11.954], [1.866, 1.648, 14.688], [5.208, 3.196, 11.644], [5.131, 8.196, 6.277], [3.687, 1.515, 16.658], [7.151, 5.95, 8.424], [3.136, 3.356, 7.434], [0.216, 4.05, 10.944], [9.757, 3.975, 6.522], [8.304, 4.085, 11.82], [4.71, 3.02, 7.406], [3.89, 4.879, 13.733], [2.327, 4.022, 9.676], [0.182, 9.459, 6.484], [2.316, 7.725, 6.186], [6.136, 0.165, 8.153], [9.752, 8.157, 6.147], [8.655, 4.036, 7.71], [6.038, 0.501, 6.594], [4.074, 9.835, 14.93], [9.465, 2.635, 5.717], [1.802, 4.102, 11.192], [4.958, 1.707, 6.468], [1.26, 6.576, 5.767], [10.224, 6.617, 6.332], [4.767, 10.21, 13.497], [10.466, 3.382, 14.081], [5.309, 2.15, 10.422], [10.68, 1.141, 12.749], [5.891, 5.716, 7.436], [1.317, 1.88, 8.735], [0.708, 3.971, 7.239], [5.786, 10.494, 9.74], [3.261, 6.113, 12.843], [0.189, 0.71, 8.894], [9.818, 6.382, 7.903], [6.682, 1.193, 10.461], [0.458, 9.828, 8.06], [9.933, 0.17, 5.768], [8.59, 10.192, 12.336], [9.016, 1.282, 6.485], [2.052, 3.0, 12.368], [6.062, 6.858, 6.261], [10.39, 0.226, 10.397], [9.345, 1.273, 8.105], [4.539, 5.926, 8.327], [3.507, 7.803, 10.119], [2.402, 7.455, 7.797], [0.435, 8.981, 12.428], [9.585, 5.311, 5.594], [4.553, 10.743, 16.182], [2.424, 5.531, 11.614], [4.741, 8.423, 7.848], [3.899, 9.51, 12.31], [7.875, 9.4, 13.557], [5.104, 2.772, 8.95], [4.454, 8.386, 11.29], [5.697, 9.625, 5.771], [1.774, 3.389, 8.304], [10.031, 5.928, 12.611], [5.662, 4.224, 6.836], [4.55, 7.043, 12.309], [3.788, 7.325, 8.604], [5.761, 9.01, 10.483], [4.887, 5.151, 21.816], [8.387, 10.404, 21.835], [6.636, 2.487, 20.72], [8.387, 1.372, 20.442], [3.2, 7.699, 18.637], [6.007, 0.853, 15.933], [6.638, 9.109, 22.204], [4.888, 3.898, 20.232], [8.39, 9.153, 20.249], [9.939, 1.674, 16.062], [7.888, 10.21, 17.523], [6.634, 6.298, 22.249], [6.633, 1.052, 22.256], [6.652, 4.89, 13.96], [6.253, 1.864, 18.525], [3.181, 5.422, 15.689], [6.207, 10.182, 18.614], [5.33, 3.201, 13.663], [4.921, 6.517, 16.042], [4.887, 1.371, 20.434], [8.796, 8.484, 16.724], [1.639, 4.422, 18.267], [4.886, 10.405, 21.831], [1.386, 1.372, 20.435], [1.386, 5.152, 21.822], [6.897, 5.178, 16.032], [4.889, 9.15, 20.248], [7.916, 1.312, 16.024], [8.385, 5.151, 21.82], [1.898, 6.572, 16.656], [3.137, 1.055, 22.252], [8.349, 7.84, 13.536], [6.447, 8.034, 18.661], [3.619, 5.068, 17.816], [3.138, 7.741, 20.729], [10.133, 3.859, 22.195], [7.94, 3.342, 16.666], [7.615, 6.991, 16.498], [4.86, 3.248, 17.825], [1.448, 8.227, 17.643], [10.14, 9.111, 22.205], [4.955, 6.771, 18.008], [7.331, 2.341, 14.184], [4.743, 9.736, 17.456], [8.387, 6.626, 20.436], [10.136, 2.49, 20.724], [6.177, 5.044, 17.99], [10.138, 7.742, 20.73], [3.138, 6.3, 22.25], [1.604, 10.076, 17.05], [10.067, 8.054, 18.316], [10.257, 5.073, 17.893], [0.505, 2.669, 18.06], [3.138, 3.859, 22.187], [1.382, 3.899, 20.238], [10.138, 1.054, 22.256], [3.137, 2.488, 20.718], [8.386, 3.899, 20.235], [2.182, 6.729, 13.93], [10.136, 6.299, 22.25], [1.388, 6.624, 20.436], [3.062, 2.775, 18.656], [1.387, 9.15, 20.248], [9.976, 3.742, 16.39], [1.387, 10.406, 21.831], [6.637, 7.742, 20.728], [6.636, 3.857, 22.189], [1.588, 1.493, 16.663], [5.035, 3.797, 15.829], [1.763, 3.905, 16.241], [4.888, 6.624, 20.431], [3.137, 9.112, 22.202], [10.423, 8.098, 15.586], [8.55, 5.262, 18.83], [10.509, 7.519, 13.685], [6.722, 6.696, 13.152], [8.516, 3.874, 13.706], [8.932, 5.12, 15.229], [4.8, 1.312, 13.47], [8.331, 9.957, 15.034], [6.252, 9.494, 13.405]]}, "run_times": ["melt and quench of 2 cells with the learned potential PET-MAD, 64 runs (153 atoms): 2,410 to 6,810 s each on 4 vCPUs (AMD EPYC, Intel Xeon).", "r²SCAN relaxation, 128 runs (153 atoms): 100 to 807 s each on 16 vCPUs (AMD EPYC, Intel Xeon).", "HSE06 single point, 4 runs (153 atoms): 536 to 932 s each on 16 vCPUs (AMD EPYC, Intel Xeon)."]}